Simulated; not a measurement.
{"material": "amorphous SiO₂/largely crystalline HfO₂ with an oxide layer of Al", "family": "dipole layers between amorphous silica and largely crystalline hafnia", "design": {"dopant": "Al", "codopant": null, "share": 50}, "added_cations_1e14_per_cm2": {"Al": 7.26}, "method": "Learned potentials made this structure. NEP89 quenched the two films, and PET-MAD relaxed them, and then, with every mass set to 25 u, melted the middle of the stack at 5000 K, held it at 3200 K for 4.5 ps, cooled it to 1400 K in 9 ps and then to 100 K, and relaxed it. r²SCAN at 500 eV (PAW, Γ point, dipole correction) then relaxed it for up to 12 steps, towards 0.12 eV/Å. Atoms tagged 0 stayed where the potentials put them, and those tagged 2 moved as one body. The undoped stacks' and crystalline oxides' values were calculated beforehand in the DFT code, with the same PAW files. A threshold shift is the vacuum step of a blank, which is the same stack with a layer of HfO₂, less this stack's.", "check_against_measurements": "This method missed its check: for six elements, differences between mean shifts were 0.32 V off, where 0.25 was allowed and predicting no change gives 0.44. That supports a large change's direction, and not its size. The other quantities are unchecked. Measured with Al alone, in other stacks: +40 mV for each 10¹⁴/cm² (Suarez-Segovia et al., IEEE Electron Device Letters), and +0.12 V for 0.56 nm of its oxide (Zheng et al., IEEE Transactions on Electron Devices, 2022).", "limits": "There is no silicon channel, gate metal or fixed charge, and the layer was put at the interface by hand. The potentials have no explicit long-range electrostatics. PET-MAD's energies favour large dipoles more than r²SCAN's do, so it probably exaggerates differences between layers. The slab's free faces can set its gap. The melt's height is fixed by an assumed volume for each oxide, which the added thickness mostly repeats.", "note": "This is one small glass. Its step scatters from glass to glass by 0.6 to 1.2 V, depending on the layer, so only the mean of many is a prediction. A state's shares are as the DFT code divides it among the atoms, and another division would give other shares.", "zero_of_the_shifts": "The blank only adds HfO₂ to HfO₂, which should shift nothing, yet its vacuum step lies 0.26 ± 0.05 V from that of the stack with no layer, for an unknown cause. So the zero of these shifts is unsure by about that much, and those from the blank were mostly more negative than the measured ones.", "threshold_shift_of_all_cells_V": {"mean": 0.183, "standard_error": 0.08, "cells": 128, "mean_from_the_stack_with_no_layer": 0.448}, "r2SCAN": {"vacuum_step_hafnia_less_silica_eV": -1.011, "slab_gap_eV": 4.294, "highest_filled_state_shares": {"Si": 0.0, "O": 0.94, "Hf": 0.06, "Al": 0.0}, "lowest_empty_state_shares": {"Si": 0.01, "O": 0.44, "Hf": 0.53, "Al": 0.02}, "threshold_shift_V": -0.964, "largest_force_left_eV_per_angstrom": 0.101, "dopants": {"Al": {"effective_coordination_number": 4.29, "oxygen_bond_angstrom": 1.808, "share_of_its_oxygens_on_Si": 0.52, "share_of_its_oxygens_on_Hf": 0.66}}, "Si_O_Si_bridges": 40, "oxygens_on_one_Si": 17, "O_O_bonds": 0}, "structure_from_the_learned_potentials": {"cell_angstrom": [10.5, 10.5, 29.0], "elements": "Si Si O O O Si O Si Si O O Si O O Si O O O O O O Si O O Si Si Si Si O O O Si O O O O Si O Si O O O O O Si O O O Si O O Si O Si O O Si O O O Si O Si O O O O O Si O Si O O O O Hf O Hf O Hf O O Hf O Hf Hf O O Hf O O O Hf O Hf O Hf O O O Hf O Hf O Hf Hf O Hf O O O O O O O O O O O O Hf O O O O Hf Hf O O Hf O O O Hf Hf Hf O Hf O O Hf O O O Al Al Al O Al O O Al O O O Al O O O O O Al Al O", "tags": "01101100010001111011011010111101100111011111110010010011101000001100010021211111222212222112121221111122111221211121212122121212122221222111221111111111111111111111", "positions_angstrom": [[5.265, 9.789, 6.492], [7.602, 5.748, 9.576], [3.967, 3.535, 13.518], [4.364, 3.748, 6.896], [8.693, 5.264, 10.683], [1.426, 6.365, 12.281], [2.082, 4.79, 7.547], [4.171, 7.804, 8.505], [0.012, 1.104, 7.219], [3.171, 9.657, 12.277], [4.382, 6.175, 8.224], [0.307, 8.926, 6.227], [2.952, 1.602, 7.702], [0.417, 0.167, 18.176], [10.134, 8.667, 11.4], [8.484, 1.664, 13.263], [5.504, 5.652, 12.766], [5.263, 8.869, 7.869], [10.08, 3.207, 11.508], [9.203, 9.424, 12.459], [6.665, 4.502, 9.017], [3.778, 8.303, 11.606], [1.798, 2.934, 9.422], [0.81, 10.486, 6.33], [0.238, 0.523, 16.579], [8.231, 9.89, 6.464], [4.664, 5.523, 17.091], [6.385, 6.836, 12.122], [10.191, 2.699, 14.51], [0.933, 9.492, 10.927], [0.596, 0.721, 8.717], [7.07, 1.898, 12.366], [1.651, 5.653, 13.656], [3.448, 6.298, 5.856], [4.139, 8.991, 5.566], [7.642, 7.188, 12.996], [1.954, 0.058, 11.581], [7.188, 2.383, 10.798], [2.056, 1.378, 9.035], [2.864, 7.048, 11.916], [9.353, 8.193, 10.062], [6.223, 4.988, 17.092], [6.607, 6.688, 10.519], [6.183, 0.568, 12.454], [10.158, 4.533, 10.628], [1.166, 1.063, 12.533], [1.498, 8.148, 5.436], [10.365, 4.466, 9.023], [8.652, 1.975, 15.01], [6.758, 9.815, 5.805], [2.825, 8.132, 7.647], [6.083, 3.26, 9.93], [8.307, 6.558, 8.316], [2.994, 7.885, 6.039], [4.057, 8.267, 10.036], [2.745, 0.682, 10.301], [5.179, 4.065, 12.627], [8.932, 0.849, 6.856], [0.226, 7.466, 12.35], [9.318, 9.075, 5.538], [3.603, 5.219, 7.117], [0.397, 2.699, 7.108], [4.455, 2.186, 7.503], [5.073, 0.924, 6.666], [5.015, 3.798, 11.033], [0.949, 5.391, 11.102], [5.297, 2.321, 8.902], [10.45, 8.149, 7.645], [1.056, 3.74, 8.217], [5.333, 8.227, 12.321], [9.045, 8.014, 8.475], [8.076, 9.159, 7.897], [2.086, 5.668, 23.504], [1.952, 4.521, 19.966], [9.082, 5.668, 23.501], [10.479, 4.155, 16.195], [7.268, 0.093, 18.135], [4.008, 0.146, 19.372], [2.458, 7.806, 15.41], [7.39, 8.601, 19.241], [9.075, 2.858, 23.56], [2.081, 0.417, 23.51], [0.333, 1.709, 23.138], [0.337, 0.456, 21.555], [0.822, 2.23, 18.9], [9.089, 9.547, 22.041], [9.087, 0.419, 23.512], [0.332, 3.182, 21.752], [3.834, 6.958, 23.136], [4.273, 6.857, 17.918], [8.993, 4.565, 20.001], [5.584, 8.108, 23.564], [7.264, 5.057, 19.061], [5.58, 0.417, 23.497], [3.268, 9.753, 15.771], [7.342, 0.45, 21.554], [2.085, 4.295, 22.033], [0.366, 4.049, 18.131], [4.454, 10.05, 17.37], [6.598, 6.86, 19.238], [7.621, 1.404, 19.569], [5.624, 9.443, 19.937], [9.079, 4.293, 22.035], [7.32, 5.704, 21.554], [0.017, 5.697, 19.359], [3.311, 5.97, 19.506], [5.44, 4.331, 19.841], [5.577, 4.298, 22.037], [2.086, 2.86, 23.561], [9.362, 7.373, 19.586], [2.084, 8.11, 23.562], [10.422, 8.21, 17.443], [1.627, 7.068, 19.335], [5.422, 1.626, 19.51], [7.338, 8.428, 21.752], [2.212, 9.654, 19.876], [5.579, 5.666, 23.515], [8.989, 9.766, 19.946], [3.822, 0.448, 21.549], [0.692, 2.076, 16.824], [5.585, 9.539, 22.033], [5.577, 2.858, 23.561], [2.949, 1.915, 18.935], [3.835, 8.424, 21.744], [1.105, 9.878, 15.796], [3.829, 1.708, 23.13], [3.562, 2.977, 15.362], [3.831, 3.172, 21.736], [9.514, 1.95, 19.582], [7.333, 6.957, 23.138], [0.337, 8.428, 21.742], [0.338, 5.705, 21.549], [7.327, 3.178, 21.742], [0.325, 8.889, 19.31], [0.337, 6.962, 23.132], [2.086, 9.546, 22.035], [3.838, 5.701, 21.553], [6.594, 10.078, 16.292], [5.002, 9.616, 14.839], [3.695, 4.509, 18.046], [7.33, 1.711, 23.132], [9.089, 8.108, 23.564], [7.026, 1.512, 15.594], [9.543, 7.792, 15.145], [4.516, 3.002, 18.761], [8.637, 8.402, 13.767], [8.953, 7.331, 16.83], [1.931, 4.007, 15.619], [2.325, 5.871, 15.239], [7.376, 9.426, 14.472], [4.984, 2.722, 16.856], [0.728, 7.97, 15.86], [3.08, 1.112, 15.205], [8.96, 5.704, 17.524], [0.748, 6.09, 16.132], [5.979, 9.648, 13.383], [8.4, 3.42, 15.861], [7.339, 3.014, 18.351], [9.299, 0.636, 15.819], [7.533, 8.36, 17.119], [6.467, 3.196, 13.148], [6.758, 3.131, 16.688], [10.35, 2.168, 12.829], [4.046, 5.422, 15.605]]}, "structure_after_r2SCAN": {"cell_angstrom": [10.5, 10.5, 29.0], "elements": "Si Si O O O Si O Si Si O O Si O O Si O O O O O O Si O O Si Si Si Si O O O Si O O O O Si O Si O O O O O Si O O O Si O O Si O Si O O Si O O O Si O Si O O O O O Si O Si O O O O Hf O Hf O Hf O O Hf O Hf Hf O O Hf O O O Hf O Hf O Hf O O O Hf O Hf O Hf Hf O Hf O O O O O O O O O O O O Hf O O O O Hf Hf O O Hf O O O Hf Hf Hf O Hf O O Hf O O O Al Al Al O Al O O Al O O O Al O O O O O Al Al O", "tags": "01101100010001111011011010111101100111011111110010010011101000001100010021211111222212222112121221111122111221211121212122121212122221222111221111111111111111111111", "positions_angstrom": [[5.265, 9.789, 6.492], [7.585, 5.755, 9.566], [3.901, 3.546, 13.458], [4.364, 3.748, 6.896], [8.665, 5.264, 10.676], [1.385, 6.363, 12.241], [2.082, 4.79, 7.547], [4.171, 7.804, 8.505], [0.012, 1.104, 7.219], [3.119, 9.64, 12.266], [4.382, 6.175, 8.224], [0.307, 8.926, 6.227], [2.952, 1.602, 7.702], [0.256, 0.206, 18.1], [10.116, 8.683, 11.383], [8.4, 1.64, 13.2], [5.475, 5.655, 12.732], [5.263, 8.869, 7.869], [10.043, 3.193, 11.477], [9.18, 9.457, 12.424], [6.665, 4.502, 9.017], [3.725, 8.29, 11.586], [1.802, 2.935, 9.415], [0.81, 10.486, 6.33], [0.099, 0.551, 16.503], [8.231, 9.89, 6.464], [4.521, 5.556, 16.977], [6.34, 6.844, 12.082], [10.071, 2.714, 14.442], [0.905, 9.508, 10.884], [0.596, 0.721, 8.717], [6.999, 1.9, 12.317], [1.565, 5.622, 13.601], [3.448, 6.298, 5.856], [4.139, 8.991, 5.566], [7.607, 7.211, 12.929], [1.917, 0.062, 11.567], [7.172, 2.396, 10.766], [2.056, 1.378, 9.035], [2.836, 7.02, 11.884], [9.329, 8.196, 10.056], [6.075, 5.021, 16.974], [6.569, 6.698, 10.479], [6.074, 0.596, 12.372], [10.123, 4.526, 10.616], [1.114, 1.058, 12.516], [1.498, 8.148, 5.436], [10.365, 4.466, 9.023], [8.528, 1.991, 14.939], [6.758, 9.815, 5.805], [2.825, 8.132, 7.647], [6.07, 3.272, 9.916], [8.307, 6.558, 8.316], [2.994, 7.885, 6.039], [4.016, 8.281, 10.02], [2.736, 0.694, 10.31], [5.129, 4.074, 12.591], [8.932, 0.849, 6.856], [0.219, 7.492, 12.317], [9.318, 9.075, 5.538], [3.603, 5.219, 7.117], [0.397, 2.699, 7.108], [4.455, 2.186, 7.503], [5.073, 0.924, 6.666], [4.985, 3.813, 10.996], [0.908, 5.397, 11.063], [5.297, 2.321, 8.902], [10.45, 8.149, 7.645], [1.056, 3.74, 8.217], [5.278, 8.221, 12.283], [9.045, 8.014, 8.475], [8.076, 9.159, 7.897], [1.92, 5.722, 23.391], [1.809, 4.546, 19.85], [8.915, 5.722, 23.387], [10.333, 4.187, 16.111], [7.102, 0.141, 18.031], [3.847, 0.201, 19.268], [2.321, 7.832, 15.321], [7.229, 8.64, 19.146], [8.908, 2.912, 23.447], [1.914, 0.471, 23.397], [0.166, 1.763, 23.025], [0.17, 0.51, 21.441], [0.645, 2.268, 18.826], [8.922, 9.601, 21.927], [8.92, 0.473, 23.399], [0.166, 3.236, 21.639], [3.667, 7.011, 23.023], [4.114, 6.884, 17.802], [8.836, 4.628, 19.895], [5.417, 8.161, 23.45], [7.113, 5.107, 18.944], [5.413, 0.471, 23.383], [3.133, 9.782, 15.668], [7.175, 0.504, 21.441], [1.918, 4.349, 21.92], [0.188, 4.075, 18.045], [4.314, 10.09, 17.264], [6.431, 6.905, 19.114], [7.446, 1.451, 19.465], [5.464, 9.507, 19.831], [8.913, 4.347, 21.921], [7.153, 5.758, 21.441], [-0.141, 5.746, 19.24], [3.164, 5.99, 19.391], [5.255, 4.395, 19.715], [5.41, 4.351, 21.924], [1.92, 2.914, 23.448], [9.193, 7.418, 19.468], [1.917, 8.164, 23.449], [10.295, 8.241, 17.357], [1.48, 7.102, 19.239], [5.257, 1.688, 19.425], [7.172, 8.482, 21.638], [2.056, 9.709, 19.767], [5.413, 5.719, 23.402], [8.83, 9.809, 19.839], [3.655, 0.502, 21.436], [0.526, 2.109, 16.751], [5.418, 9.593, 21.92], [5.41, 2.912, 23.448], [2.79, 1.954, 18.814], [3.668, 8.478, 21.63], [0.974, 9.912, 15.725], [3.662, 1.762, 23.017], [3.422, 3.011, 15.291], [3.664, 3.226, 21.622], [9.34, 2.006, 19.512], [7.167, 7.011, 23.025], [0.17, 8.482, 21.628], [0.172, 5.759, 21.436], [7.16, 3.232, 21.628], [0.174, 8.931, 19.218], [0.17, 7.015, 23.019], [1.919, 9.6, 21.922], [3.672, 5.755, 21.439], [6.436, 10.11, 16.211], [4.855, 9.655, 14.733], [3.538, 4.537, 17.908], [7.163, 1.765, 23.019], [8.922, 8.162, 23.451], [6.901, 1.536, 15.499], [9.415, 7.84, 15.078], [4.356, 3.042, 18.646], [8.532, 8.465, 13.71], [8.812, 7.377, 16.751], [1.791, 4.025, 15.576], [2.188, 5.894, 15.185], [7.239, 9.456, 14.383], [4.853, 2.742, 16.759], [0.596, 8.005, 15.773], [2.924, 1.151, 15.142], [8.802, 5.746, 17.425], [0.608, 6.124, 16.055], [5.851, 9.684, 13.307], [8.266, 3.444, 15.767], [7.186, 3.059, 18.246], [9.163, 0.646, 15.739], [7.383, 8.4, 17.019], [6.413, 3.201, 13.107], [6.619, 3.167, 16.579], [10.266, 2.136, 12.79], [3.907, 5.453, 15.495]]}, "run_times": ["melt and quench of 2 cells with the learned potential PET-MAD, 64 runs (164 atoms): 2,243 to 5,578 s each on 4 vCPUs (AMD EPYC, Intel Xeon).", "r²SCAN relaxation, 128 runs (164 atoms): 92 to 671 s each on 16 vCPUs (AMD EPYC, Intel Xeon).", "HSE06 single point, 4 runs (164 atoms): 344 to 856 s each on 16 vCPUs (AMD EPYC, Intel Xeon)."]}